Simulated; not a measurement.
{"formula": "BaRhBi", "space_group": "C2/m", "property": "orbital make-up of the electronic states", "method": {"name": "r²SCAN+rVV10, with Löwdin's projections of the states", "program": "our DFT code", "known_error": "In our tests on 61 crystals, our DFT code and VASP agreed within 0.05 eV on a centre and 1 point on a share nine times in ten, but another choice of orbitals often changes a share by 10 to 60% of itself, and typically moves a centre by 0.1 eV, or by 0.3 for an early metal's d and 0.7 for a metal's p."}, "notes": ["Our DFT code projects the states on free atoms' orbitals, made orthogonal by Löwdin's method, and our own script averages over energy, so counts and shares are approximate.", "A shell's centre is the mean energy of the middle 80% of its filled states, over all its element's atoms, and its marks are the means around their 10% and 90% points. Its count includes its share of the bonds, so a formally empty shell has one too.", "Energies are from the Fermi level, and states are counted down to −12 eV, or −17 for Ba 5p, Bi 6s and Bi 6p. A shell may have gaps between its marks, so its centre is a mean and needn't be a level. Weight in a distant band can pull a mark far out, and the centre too.", "Densities of states are of both spins, and are converged to about 5%, except beside narrow peaks and in dips. Those at the Fermi level are averaged over about 0.1 eV, so beside a steep edge they take in its tail.", "The rest of the states lies in shells that aren't named, such as most elements' outer s, or in no orbital, as between the atoms. Most metals' empty p shells aren't projected on, so their neighbours' counts and shares take in part of that weight.", "The empty d shell of Ba is projected on for the shares, and not for the counts.", "The d shell of Ba is wide enough to take in part of the neighbours' states, so its weight at the Fermi level can be too high.", "These states are calculated without spin–orbit coupling, which would split Ba 5p and Bi 6p."], "structure": {"cell": {"a": 12.923, "b": 4.69, "c": 6.04, "beta": 104.69}, "sites": [["Ba", "4i", 0.1215, 0, 0.3028], ["Rh", "4i", 0.2089, 0, 0.8688], ["Bi", "4i", 0.3938, 0, 0.2062]], "relaxed_in": "r²SCAN+rVV10", "starting_structure": "a calculated one from the Alexandria database"}, "values": {"filled_shells": {"Ba 5p": {"electrons_per_atom": 6.0, "centre_eV": -13.77, "lower_mark_eV": -14.0, "upper_mark_eV": -13.4}, "Rh 4d": {"electrons_per_atom": 8.7, "centre_eV": -1.99, "lower_mark_eV": -3.6, "upper_mark_eV": -0.8}, "Bi 6s": {"electrons_per_atom": 1.8, "centre_eV": -10.98, "lower_mark_eV": -11.5, "upper_mark_eV": -8.3}, "Bi 6p": {"electrons_per_atom": 3.9, "centre_eV": -2.64, "lower_mark_eV": -4.2, "upper_mark_eV": -0.6}}, "states_at_the_fermi_level_per_eV_per_atom": 0.38, "mean_states_per_eV_per_atom_in_ranges_from_the_fermi_level": {"−1.5 to 0 eV": 0.93, "−0.3 to 0 eV": 0.5, "0 to 0.3 eV": 0.39, "0 to 1.5 eV": 0.5}, "shares_at_the_fermi_level_percent": {"Rh 4d": 40, "Bi 6p": 36, "Ba 5d": 15, "Bi 6s": 2, "the rest": 7}, "states_at_the_fermi_level_per_eV_per_atom_of_its_element": {"Ba 5d": 0.17, "Rh 4d": 0.46, "Bi 6s": 0.023, "Bi 6p": 0.41}}, "ground_state": {"method": "r²SCAN+rVV10", "program": "our DFT code", "energy_above_hull_meV_per_atom": 52, "magnetic_order": "none"}, "notes_on_the_results": {"notes": ["Within 1.5 eV of the Fermi level the density of states, per eV and atom and averaged over about 0.1 eV, is highest (1.84) at the lower end of that range. Within 1.5 eV of the Fermi level it is lowest (0.37) at +0.05 eV."]}, "run_times": {"this_property": ["Our DFT code, r²SCAN+rVV10 single point with density of states, 2 runs (6 atoms, 384 k-points, 2,475-point k-mesh for the density of states): 40 to 47 s each on 16 vCPUs (AMD EPYC).", "Of these, the runs added for the analysis of the shells (methods run: r²SCAN+rVV10) used 13 vCPU-minutes.", "Of these, the runs added for the analysis of the Fermi level (methods run: r²SCAN+rVV10) used 11 vCPU-minutes.", "A calculation may also rest on runs that weren't added for it."]}}